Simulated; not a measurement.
{"formula": "NaTlN", "space_group": "C2/m", "property": "electric field gradients and quadrupole couplings", "method": {"name": "r²SCAN", "program": "dft", "known_error": "In our tests on 74 crystals, 83 quadrupole couplings of various elements lay typically 10% from the measured ones, and within 25% four times in five, though small ones can be far off."}, "notes": ["The gradients are for atoms at rest. Vzz is the tensor's principal value of largest size. A coupling is the size of eQVzz/h, for the isotope's tabulated quadrupole moment Q (Stone, IAEA, INDC(NDS)-0833, 2021).", "Spin–orbit coupling is left out, which can move the gradients at and beside Tl. In our tests it moved some heavy elements' by next to nothing, and Bi's in Bi₂Se₃ by over half.", "We haven't compared a gradient at Tl with measurement, so the known error doesn't cover it.", "The remaining notes are on the crystal's structure and ground state.", "r²SCAN makes azides too stable beside N₂. So an azide can seem stable though the real one would release energy by giving off N₂."], "caution": "Some of these results are doubtful; see the notes after them.", "values": {"sites": {"Na": {"Vzz_1e21_V_per_m2": -0.43, "asymmetry": 0.14, "Vzz_axis": "at 51° to its shortest bond (to N)", "isotope": "23Na", "quadrupole_coupling_size_MHz": 1.07, "highest_NQR_line_MHz": 0.536}, "Tl": {"Vzz_1e21_V_per_m2": -16.7, "asymmetry": 0.05}, "N": {"Vzz_1e21_V_per_m2": -4.93, "asymmetry": 0.05, "isotope": "14N", "quadrupole_coupling_size_MHz": 2.44, "highest_NQR_line_MHz": 1.86}}}, "structure": {"cell": {"a": 6.143, "b": 3.46, "c": 11.849, "beta": 90.08}, "sites": [["Na", "4i", 0.1697, 0, 0.3243], ["Tl", "4i", 0.1585, 0, 0.8908], ["N", "4i", 0.4999, 0, 0.5492]], "relaxed_in": "r²SCAN", "starting_structure": "a calculated one from the Alexandria database"}, "ground_state": {"method": "r²SCAN", "program": "dft", "energy_above_hull_meV_per_atom": 45, "magnetic_order": "none"}, "notes_on_the_results": {"notes": ["At Tl and N, a coarser mesh of k-points may change the gradient by up to a quarter, or by 0.04 × 10²¹ V/m² where it is small.", "The remaining notes are on the crystal's structure and ground state.", "The crystal's relaxation began in space group P-1 with 6 atoms in the primitive cell, and ended within 0.03 Å of the higher symmetry of space group C2/m."]}, "run_times": {"this_property": ["r²SCAN single point with electric field gradients, 2 runs (6 atoms): 16 s (3,312 k-points) and 28 s (1,620 k-points) on 16 vCPUs."]}}